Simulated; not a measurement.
{"formula": "BiTe", "space_group": "P-3m1", "property": "Raman spectrum", "method": {"name": "harmonic modes at Γ, from force constants by displacements in r²SCAN+rVV10", "program": "The DFT code, with our own scripts for the modes and their symmetries", "known_error": "In our tests on 8 metals, half of 23 measured Raman lines were met within 2.1%, but three were 13 to 15% off."}, "notes": ["Only a few kinds of bond are examined in naming a mode's motion, so it may also stretch others.", "The lines' areas aren't calculated.", "The k-points can move a metal's low modes far: in our tests a denser mesh raised one by half in one metal, and made a large imaginary one real in another.", "The vibrations are calculated without spin–orbit coupling, which can shift them with such heavy atoms."], "caution": "Some of these results are doubtful; see the notes after them.", "structure": {"cell": {"a": 4.422, "c": 24.746}, "sites": [["Bi", "2c", 0, 0, 0.1277], ["Bi", "2d", "1/3", "2/3", 0.2911], ["Bi", "2d", "1/3", "2/3", 0.5335], ["Te", "2c", 0, 0, 0.3604], ["Te", "2d", "1/3", "2/3", 0.0593], ["Te", "2d", "1/3", "2/3", 0.7902]], "relaxed_in": "r²SCAN+rVV10", "starting_structure": "a measured one from the Crystallography Open Database"}, "values": {"lines_allowed_by_symmetry": 12, "strongest_line_cm-1": null, "strongest_line_percent_of_area": null, "strongest_line_efficiency_1e-9_per_cm_per_sr": null, "total_efficiency_1e-9_per_cm_per_sr": null, "lines": [{"frequency_cm-1": 15, "symmetry": "Eg", "kinetic_energy_and_motion": "Bi 63%, Te 37%"}, {"frequency_cm-1": 22, "symmetry": "A1g", "kinetic_energy_and_motion": "Bi 53%, Te 47%"}, {"frequency_cm-1": 38, "symmetry": "Eg", "kinetic_energy_and_motion": "Bi 72%, Te 28%"}, {"frequency_cm-1": 60, "symmetry": "A1g", "kinetic_energy_and_motion": "Bi 54%, Te 46%"}, {"frequency_cm-1": 78, "symmetry": "Eg", "kinetic_energy_and_motion": "Te 70%, Bi 30%; stretches Bi–Te"}, {"frequency_cm-1": 102, "symmetry": "Eg", "kinetic_energy_and_motion": "Te 84%, Bi 16%; stretches Bi–Te"}, {"frequency_cm-1": 107, "symmetry": "Eg", "kinetic_energy_and_motion": "Te 76%, Bi 24%"}, {"frequency_cm-1": 112, "symmetry": "Eg", "kinetic_energy_and_motion": "Bi 96%; stretches Bi–Bi"}, {"frequency_cm-1": 116, "symmetry": "A1g", "kinetic_energy_and_motion": "Te 100%; stretches Bi–Te"}, {"frequency_cm-1": 130, "symmetry": "A1g", "kinetic_energy_and_motion": "Bi 97%"}, {"frequency_cm-1": 139, "symmetry": "A1g", "kinetic_energy_and_motion": "Te 51%, Bi 49%; stretches Bi–Te"}, {"frequency_cm-1": 142, "symmetry": "A1g", "kinetic_energy_and_motion": "Te 53%, Bi 47%; stretches Bi–Te"}], "optical_modes_by_where_symmetry_allows_them": {"Raman": "6A1g + 6Eg", "infrared": "5A2u + 5Eu"}}, "ground_state": {"method": "r²SCAN+rVV10", "program": "dft", "energy_above_hull_meV_per_atom": 4, "magnetic_order": "none"}, "notes_on_the_results": {"notes": ["In r²SCAN+rVV10 the crystal has no gap, so any laser would be in resonance.", "The lowest frequency is too near zero to tell whether the crystal would distort, since for such a vibration a real one under 20 cm⁻¹ can't be told from an imaginary one.", "A separate calculation of its harmonic spectrum, by frozen waves, found no imaginary mode at its own wavevectors.", "The remaining notes are on the crystal's structure and ground state.", "The ground state's bands, in r²SCAN+rVV10, touch or overlap only slightly, and that functional can close a real gap.", "Spin–orbit coupling takes the ground state's density of states at the Fermi level from 0.02 to 0.07 per eV per atom."]}, "run_times": {"this_property": ["r²SCAN+rVV10 finite-difference Γ-point phonons with their ground state (12 atoms, 242 k-points): 16 min on 16 vCPUs (AMD EPYC)."]}}